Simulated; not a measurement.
{"formula": "ScHfCo4", "space_group": "F-43m", "property": "Bader charges", "method": {"name": "r²SCAN, with Bader's analysis of the density", "program": "our DFT code", "known_error": "In our tests on over 100 crystals, our DFT code's and VASP's mean charges of an element differed by 0.01 e in the median, and by about 0.3 e at most, in perchlorates, where our DFT code's match a calculation with all the electrons."}, "notes": ["A Bader charge is not an oxidation state: in a salt it's usually smaller, and in an alloy it also counts how the atoms share the space.", "Our own script averages the atoms' charges, and gives any maximum of the density on a bond between two like atoms of a non-metal or metalloid to those atoms.", "Electrons between the atoms, as in an electride, count as an atom's unless the density has a maximum there.", "The values leave out spin–orbit coupling.", "The remaining notes are on the crystal's structure and ground state.", "r²SCAN puts the magnetic metals Cr, Fe and Co too low in energy beside many of their compounds, so one that has been made can seem unstable, most of all where that element is among its competing phases.", "r²SCAN can give a metal moments that are too large, or that the real one lacks, and can choose the wrong order."], "values": {"mean_charges_e": {"Sc": 1.48, "Hf": 1.39, "Co": -0.72}, "mean_basin_volumes_Å3": {"Sc": 10.2, "Hf": 14.2, "Co": 14.3}}, "structure": {"cell": {"a": 6.882}, "sites": [["Sc", "4a", 0, 0, 0], ["Hf", "4c", 0.25, 0.25, 0.25], ["Co", "16e", 0.6249, 0.6249, 0.6249]], "relaxed_in": "r²SCAN", "starting_structure": "a calculated one from the Alexandria database"}, "ground_state": {"method": "r²SCAN", "program": "our DFT code", "energy_above_hull_meV_per_atom": 18, "magnetic_order": "ferromagnetic"}, "run_times": {"this_property": ["Our DFT code, r²SCAN single point with Bader charges (6 atoms, 10×10×10 k-mesh, spin-polarised): 44 s on 4 vCPUs (AMD EPYC)."]}}